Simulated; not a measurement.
{"formula": "BiGa2S4", "space_group": "P4/nnc", "property": "relaxed structure and formation energy", "method": {"name": "r²SCAN", "program": "dft", "known_error": "On compounds other than oxides and halides in our tests, it missed measured formation enthalpies by 0.06 eV per atom and volumes by 1.6% on average. Its competing phases and elements may have used any of our builds. Put on one zero, their energies agreed within 0.13 meV per atom in nine of ten, but about one magnetic run in fifty ended in another state."}, "notes": ["A learned potential took the relaxation's first steps, and DFT finished it. No distortion of lower symmetry was looked for, except any that an order of spins or orbitals brings, so the crystal may be unstable against one.", "The values with spin–orbit coupling rest on a further run, with no atom moved. All the others leave it out. In our tests on four compounds of Pb, formation energies lay 0.12 eV per atom below measured enthalpies on average without the coupling, and 0.03 below with it.", "The hull is built from a list of measured and predicted phases of these elements, in the same method. Most of those were relaxed by a learned potential and then loosely by DFT, which in a few left the potential's cell as it was.", "Without spin–orbit coupling, which lowers free atoms of Tl, Pb, Bi and Po, the cohesive energy is too high.", "A label such as Ga1 counts that element's sites, in the structure's order.", "Our list of phases has no other structure of this formula, so none was compared.", "Without spin–orbit coupling, the gap in r²SCAN of a compound of Pb, Bi or Po can be far wider than the real one, as it is in PbTe and Bi₂Te₃.", "With spin–orbit coupling a gap in r²SCAN is usually too narrow, so it needn't be nearer the real one than the gap without."], "values": {"formation_energy_eV_per_atom": -0.716, "energy_above_hull_meV_per_atom": 0, "cohesive_energy_eV_per_atom": 3.54, "band_gap_eV": 2.89, "gap_is_direct": false, "least_direct_gap_eV": 3.03, "density_g_per_cm3": 4.53, "volume_Å3_per_atom": 24.95, "magnetic_order": "none", "formation_energy_with_spin_orbit_eV_per_atom": -0.685, "band_gap_with_spin_orbit_eV": 2.05, "least_direct_gap_with_spin_orbit_eV": 2.18, "dimensions_of_bonding": 3, "is_polar": false, "nearest_neighbours_Å": {"Ga–S": 2.29, "Bi–S": 2.85}, "neighbours": {"Bi": "4 S at 2.85 Å and 1 Bi at 3.15 Å [BiS₄, flat, with angles of 90 and 177°]", "Ga1": "4 S at 2.29 Å [GaS₄ tetrahedron, angles 97 to 116°]", "Ga2": "4 S at 2.29 Å [GaS₄ tetrahedron, angles 97 to 116°]", "S": "2 Ga at 2.29 Å (83° apart) and 1 Bi at 2.85 Å"}, "shortest_distances_of_other_pairs_Å": {"Ga–Ga": 3.03}, "lowest_mixture_of_other_formulas": [{"formula": "Ga2S3", "space_group": "Cc", "share_of_atoms": 0.714, "formation_energy_eV_per_atom": -0.813, "structure_is_from": "the Materials Project"}, {"formula": "Bi2S3", "space_group": "Pnma", "share_of_atoms": 0.238, "formation_energy_eV_per_atom": -0.427, "structure_is_from": "the Materials Project"}, {"formula": "Bi", "share_of_atoms": 0.048}], "energy_above_that_mixture_meV_per_atom": -34}, "structure": {"origin_choice": 2, "cell": {"a": 7.594, "c": 12.113}, "sites": [["Bi", "4e", 0.25, 0.25, 0.1201], ["Ga", "4c", 0.25, 0.75, 0.75], ["Ga", "4d", 0.25, 0.75, 0], ["S", "16k", 0.0891, 0.5903, 0.6252]], "relaxed_in": "r²SCAN", "before_relaxation": {"source": "a calculated one from the Materials Project", "space_group": "P4/nnc", "origin_choice": 2, "cell": {"a": 7.583, "c": 12.119}, "sites": [["Bi", "4e", 0.25, 0.25, 0.1199], ["Ga", "4c", 0.25, 0.75, 0.75], ["Ga", "4d", 0.25, 0.75, 0], ["S", "16k", 0.0892, 0.5898, 0.6252]]}}, "notes_on_the_results": {"notes": ["Through its 4 S, Bi shares corners with 8 Ga. Through its 4 S, each Ga shares edges with 2 Ga, and corners with 4 Bi.", "The formation energy is relative to rhombohedral Bi, α-Ga and orthorhombic S₈.", "The relaxed crystal is itself among the listed phases, one from the Materials Project, and the Materials Project or the COD lists a sample in its space group.", "No moments survive from a start with parallel spins.", "The band gap is indirect, from A to a point near k = (0.4, 0, 0). The least direct gap lies at a point near k = (0.5, 0.28, 0.1). Here k is in the reciprocal axes of the conventional cell."]}, "run_times": {"relaxation_and_ground_state": ["r²SCAN single point, 2 runs (28 atoms): 13 s (8 k-points) and 28 s (18 k-points, spin-polarised) on 4 vCPUs (AMD EPYC).", "r²SCAN single point (28 atoms, 75 k-points): 10 s on 16 vCPUs (AMD EPYC).", "r²SCAN relaxation (28 atoms, 18 k-points, 5 steps): 10 s on 16 vCPUs (AMD EPYC).", "r²SCAN single point with band energies, 4 runs (28 atoms, 18 k-points): from 12 s (bands at 11 k-points) to 14 s (bands at 43 k-points) on 16 vCPUs (AMD EPYC), summing to 52 s.", "r²SCAN+SOC single point with band energies, 2 runs (28 atoms, 8 k-points): 26 s (bands at 12 k-points) and 30 s (with a search for the band edges over many further k-points) on 16 vCPUs (AMD EPYC).", "Together these used 37 vCPU-minutes."]}}